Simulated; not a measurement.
{"formula": "TlSrSeI", "space_group": "R3m", "property": "Bader charges", "method": {"name": "r²SCAN+rVV10, with Bader's analysis of the density", "program": "our DFT code", "known_error": "In our tests on over 100 crystals, our DFT code's and VASP's mean charges of an element differed by 0.01 e in the median, and by about 0.3 e at most, in perchlorates, where our DFT code's match a calculation with all the electrons."}, "notes": ["A Bader charge is not an oxidation state: in a salt it's usually smaller, and in an alloy it also counts how the atoms share the space.", "Our own script averages the atoms' charges, and gives any maximum of the density on a bond between two like atoms of a non-metal or metalloid to those atoms.", "The values leave out spin–orbit coupling.", "The remaining notes are on the crystal's structure and ground state.", "Without spin–orbit coupling, the gap in r²SCAN+rVV10 of a halide of Tl or Pb is typically about 10% too narrow.", "With spin–orbit coupling a gap in r²SCAN+rVV10 is usually too narrow, so it needn't be nearer the real one than the gap without."], "values": {"mean_charges_e": {"Tl": 0.54, "Sr": 1.5, "Se": -1.27, "I": -0.77}, "mean_basin_volumes_Å3": {"Tl": 35.6, "Sr": 19.9, "Se": 39.0, "I": 51.1}}, "structure": {"cell": {"a": 4.498, "c": 24.977}, "sites": [["Tl", "3a", 0, 0, 0], ["Sr", "3a", 0, 0, 0.1963], ["Se", "3a", 0, 0, 0.5935], ["I", "3a", 0, 0, 0.7792]], "relaxed_in": "r²SCAN+rVV10", "starting_structure": "a calculated one from the Alexandria database"}, "ground_state": {"method": "r²SCAN+rVV10", "program": "our DFT code", "energy_above_hull_meV_per_atom": 66, "magnetic_order": "none"}, "run_times": {"this_property": ["Our DFT code, r²SCAN+rVV10 single point with Bader charges (4 atoms, 338 k-points): 13 s on 4 vCPUs (AMD EPYC)."]}}